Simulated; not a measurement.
{"formula": "Ca2PdZn4Ga3", "space_group": "P-4m2", "property": "optical response and colour of a metal", "method": {"name": "r²SCAN", "program": "dft", "known_error": "In our tests on 21 metals, its reflectance near 633 nm missed the measured one by 4 percentage points in the median, but by 19 to 28 in copper, TiN and AuAl₂, and in an earlier test by 38 in VN."}, "notes": ["The spectrum is that of independent particles, without local fields or spin–orbit coupling. The free electrons' damping isn't calculated, but taken as 0.1 eV. The transitions between bands are smeared by 0.1 eV, and their lifetimes, which would smooth peaks and dips, are left out.", "A reflectance is a flat surface's at normal incidence, and the colour is that of its mirror reflection in daylight. They and ε are means over polarisations. The film is free-standing and has that mean ε, and the sunlight is AM1.5G. The sphere is far smaller than the wavelength, and a value for a range is a mean over photon energy.", "The lowest plasmon is taken as the first energy at which ε₁ rises through zero with an ε₂ under 2, or under 5 if that zero is sharp. The strongest peak of energy loss can lie far higher. Over 8 eV ε₁ often grazes zero, so the plasmon can be many eV wide, and another zero could have counted. Its energy hasn't been tested against measurement."], "structure": {"cell": {"a": 4.219, "c": 10.541}, "sites": [["Ca", "2g", 0, 0.5, 0.248], ["Pd", "1a", 0, 0, 0], ["Zn", "1c", 0.5, 0.5, 0.5], ["Zn", "1d", 0, 0, 0.5], ["Zn", "2g", 0, 0.5, 0.869], ["Ga", "1b", 0.5, 0.5, 0], ["Ga", "2g", 0, 0.5, 0.636]], "relaxed_in": "r²SCAN", "starting_structure": "a calculated one from the Alexandria database"}, "values": {"unscreened_plasma_energy_of_free_electrons_eV": 5.28, "least_unscreened_plasma_energy_over_polarisations_eV": 4.07, "polarisation_of_plasmon_and_onset": "across c", "lowest_plasmon_eV": 12.78, "interband_onset_eV": null, "reflectance_percent": {"450 nm": 56, "550 nm": 65, "633 nm": 62, "650 nm": 64}, "permittivity_at_633_nm": {"ε1": -7.4, "ε2": 15}, "interband_ε2": {"0.5 eV": 83, "0.75 eV": 57, "1 eV": 33, "1.25 eV": 25, "1.5 eV": 23, "2 eV": 15, "3 eV": 9.1, "5 eV": 5.8}, "plasmonic_quality_−ε1/ε2_at_633_nm": 0.51, "colour_CIELAB": {"L*": 83, "a*": -4, "b*": 7, "C*": 8}, "sunlight_absorbed_by_an_opaque_piece_percent": 32, "daylight_through_a_10_nm_film_percent": 27, "width_of_hyperbolic_range_eV": 0.0, "absorption_of_a_small_sphere_in_water_um2_per_um3": {"400 to 700 nm": 21, "700 to 1350 nm": 4.6}, "mean_interband_ε2_from_800_to_2500_nm": 41}, "ground_state": {"method": "r²SCAN", "program": "dft", "energy_above_hull_meV_per_atom": 52, "magnetic_order": "none"}, "notes_on_the_results": {"notes": ["The free electrons' plasma energy is 5.28 eV (5.8 across c and 4.1 along c). The plasmon is given for light polarised across c, where the crystal conducts best. With the transitions between bands, the lowest plasmon lies at 12.78 eV, where that polarisation's ε₁ rises through zero and ε₂, with the free electrons' part, is 0.54.", "For light polarised across c, the ε₂ of the transitions between bands is already over 1 at 0.3 eV, the lowest energy that is looked at, so no onset is given. A clear window, in which it stays under 1 just above the plasmon, is looked for only where the plasmon lies under 5 eV.", "At 633 nm, by axis, ε is −3.5 + 16i across c and −15 + 11i along c. Depending on the polarisation, it reflects 55% across c and 76% along c, a contrast of 21 points.", "The absorption of a small sphere of it in water has no strong, clear peak between 0.5 and 5 eV, but rises to 93 μm² per μm³ by 5 eV. The sphere's plasmon needs ε₁ near −3.5 and a small ε₂."]}, "run_times": {"this_property": ["r²SCAN single point with independent-particle optics (10 atoms, 300 k-points, 75-point k-mesh for the optics, 135 bands, k·p interpolation between the k-points): 98 s on 4 vCPUs (AMD EPYC)."]}}